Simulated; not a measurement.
{"material": "amorphous SiO₂/largely crystalline HfO₂ with an oxide layer of 75% V and 25% Be", "family": "dipole layers between amorphous silica and largely crystalline hafnia", "design": {"dopant": "Be", "codopant": "V", "share": 75}, "added_cations_1e14_per_cm2": {"Be": 1.81, "V": 5.44}, "method": "Learned potentials made this structure. NEP89 quenched the two films, and PET-MAD relaxed them, and then, with every mass set to 25 u, melted the middle of the stack at 5000 K, held it at 3200 K for 4.5 ps, cooled it to 1400 K in 9 ps and then to 100 K, and relaxed it. r²SCAN at 500 eV (PAW, Γ point, dipole correction) then relaxed it for up to 12 steps, towards 0.12 eV/Å. Atoms tagged 0 stayed where the potentials put them, and those tagged 2 moved as one body. The undoped stacks' and crystalline oxides' values were calculated beforehand in the DFT code, with the same PAW files. A threshold shift is the vacuum step of a blank, which is the same stack with a layer of HfO₂, less this stack's.", "check_against_measurements": "This method missed its check: for six elements, differences between mean shifts were 0.32 V off, where 0.25 was allowed and predicting no change gives 0.44. That supports a large change's direction, and not its size. The other quantities are unchecked. No measured shift was compared for Be. No measured shift was compared for V.", "limits": "There is no silicon channel, gate metal or fixed charge, and the layer was put at the interface by hand. The potentials have no explicit long-range electrostatics. PET-MAD's energies favour large dipoles more than r²SCAN's do, so it probably exaggerates differences between layers. The slab's free faces can set its gap. The melt's height is fixed by an assumed volume for each oxide, which the added thickness mostly repeats.", "note": "This is one small glass. Its step scatters from glass to glass by 0.6 to 1.2 V, depending on the layer, so only the mean of many is a prediction. A state's shares are as the DFT code divides it among the atoms, and another division would give other shares.", "zero_of_the_shifts": "The blank only adds HfO₂ to HfO₂, which should shift nothing, yet its vacuum step lies 0.26 ± 0.05 V from that of the stack with no layer, for an unknown cause. So the zero of these shifts is unsure by about that much, and those from the blank were mostly more negative than the measured ones.", "threshold_shift_of_all_cells_V": {"mean": 0.0, "standard_error": 0.072, "cells": 127, "mean_from_the_stack_with_no_layer": 0.265}, "r2SCAN": {"vacuum_step_hafnia_less_silica_eV": -1.079, "slab_gap_eV": 2.137, "highest_filled_state_shares": {"O": 0.95, "Si": 0.0, "Hf": 0.05, "V": 0.0, "Be": 0.0}, "lowest_empty_state_shares": {"O": 0.26, "Si": 0.02, "Hf": 0.0, "V": 0.72, "Be": 0.0}, "threshold_shift_V": -0.565, "largest_force_left_eV_per_angstrom": 0.838, "dopants": {"Be": {"effective_coordination_number": 2.94, "oxygen_bond_angstrom": 1.544, "share_of_its_oxygens_on_Si": 0.83, "share_of_its_oxygens_on_Hf": 0.0}, "V": {"effective_coordination_number": 3.49, "oxygen_bond_angstrom": 1.709, "share_of_its_oxygens_on_Si": 0.27, "share_of_its_oxygens_on_Hf": 0.45}}, "Si_O_Si_bridges": 43, "oxygens_on_one_Si": 10, "O_O_bonds": 0}, "structure_from_the_learned_potentials": {"cell_angstrom": [10.5, 10.5, 29.0], "elements": "O Si Si O O Si Si O O Si O O Si O O O O O Si O O O O O O O O O Si O O Si O O O Si Si O O O Si O O O Si O O Si O O Si Si Si O Si O O O O Si O O Si Si Si O Si Si O O O O O O Hf O Hf Hf O O O O Hf Hf O Hf O O O O O O Hf Hf O O Hf Hf O O Hf O O Hf Hf O O O O Hf Hf O O Hf O O Hf O O O O O Hf O O Hf O Hf O Hf O O O O Hf O O O Hf O O O O Hf O O O O V O O O V V O V Be V O O O O O O O O O V Be", "tags": "0111010000010110100011110101010100000000111101111010001110010101110110011122112221212211122212112211221222211112112111221212121112222212112211211111111111111111111111111", "positions_angstrom": [[0.079, 10.281, 7.534], [7.983, 3.432, 11.194], [6.359, 5.177, 12.906], [0.81, 3.729, 9.743], [1.404, 2.57, 7.33], [6.287, 3.377, 8.901], [5.028, 10.358, 6.898], [2.867, 2.865, 5.22], [10.083, 4.404, 7.554], [9.795, 4.608, 5.942], [2.537, 8.238, 8.302], [6.352, 4.989, 9.239], [1.362, 2.436, 5.708], [8.171, 7.846, 11.474], [2.54, 1.452, 9.926], [9.0, 10.304, 5.375], [5.597, 7.591, 9.581], [5.268, 10.115, 8.477], [1.043, 3.939, 8.13], [8.203, 4.44, 5.591], [8.776, 9.301, 9.382], [5.54, 5.861, 11.66], [0.853, 0.743, 11.81], [1.094, 9.518, 9.741], [4.459, 1.349, 6.594], [8.817, 10.392, 11.826], [0.972, 0.906, 5.318], [4.027, 9.329, 10.841], [0.024, 10.211, 5.896], [3.339, 3.509, 11.548], [4.045, 9.175, 6.365], [3.884, 2.201, 10.631], [6.815, 3.069, 7.374], [0.403, 8.743, 5.375], [2.076, 5.134, 7.735], [9.358, 0.05, 8.586], [3.682, 5.298, 7.957], [0.218, 3.483, 5.182], [10.279, 6.094, 5.492], [7.656, 1.917, 5.255], [5.388, 6.06, 10.049], [10.213, 6.761, 12.667], [7.746, 5.937, 13.21], [4.605, 1.248, 11.639], [0.621, 7.326, 6.115], [3.918, 5.536, 9.54], [7.418, 2.72, 9.882], [5.277, 9.193, 9.866], [9.367, 2.544, 11.604], [2.228, 7.192, 5.904], [8.658, 7.214, 12.876], [4.264, 2.882, 6.066], [7.805, 0.562, 6.12], [8.265, 0.832, 7.665], [1.222, 0.548, 10.196], [4.881, 2.743, 9.458], [6.883, 3.721, 12.317], [6.435, 10.212, 6.116], [4.238, 3.925, 7.323], [1.007, 7.166, 11.788], [4.31, 6.599, 7.203], [0.773, 7.05, 10.183], [3.308, 7.849, 6.913], [10.363, 3.826, 11.047], [1.079, 8.074, 8.954], [10.197, 1.057, 9.656], [7.058, 3.302, 5.803], [8.079, 9.351, 10.894], [1.499, 8.61, 12.209], [5.545, 3.432, 5.186], [0.199, 7.421, 7.7], [4.651, 1.911, 18.236], [9.894, 7.234, 20.259], [0.76, 4.035, 12.37], [4.272, 3.702, 22.293], [0.39, 3.705, 23.767], [5.983, 8.896, 19.66], [3.255, 7.466, 18.237], [5.688, 5.457, 21.81], [3.158, 5.452, 22.005], [2.832, 0.201, 23.815], [6.561, 9.773, 10.663], [6.936, 1.951, 23.393], [0.852, 5.492, 19.705], [8.41, 5.453, 22.005], [6.937, 8.951, 23.393], [1.907, 0.227, 20.065], [2.222, 3.673, 16.53], [5.465, 5.143, 14.263], [8.082, 7.201, 23.817], [5.641, 3.705, 23.765], [5.685, 1.955, 21.808], [3.338, 3.582, 18.362], [1.687, 8.95, 23.394], [7.093, 0.146, 19.767], [7.068, 3.732, 19.902], [1.687, 5.451, 23.395], [4.274, 7.203, 22.294], [8.206, 9.98, 16.211], [0.735, 1.78, 15.219], [1.687, 1.952, 23.393], [0.391, 0.205, 23.766], [2.284, 6.157, 12.047], [9.524, 3.702, 22.293], [9.523, 7.204, 22.293], [0.39, 7.207, 23.769], [0.436, 1.956, 21.809], [10.269, 1.312, 17.92], [9.783, 0.258, 20.166], [8.641, 7.212, 18.664], [5.958, 5.442, 19.658], [3.159, 8.951, 22.005], [7.266, 4.512, 16.032], [8.583, 3.869, 18.342], [8.082, 0.201, 23.816], [9.776, 3.518, 20.005], [8.555, 0.083, 18.257], [4.512, 3.859, 20.074], [2.832, 7.199, 23.818], [3.158, 1.954, 22.004], [7.439, 5.571, 18.248], [8.409, 8.953, 22.005], [3.363, 0.211, 18.615], [2.833, 3.701, 23.818], [4.975, 4.987, 17.553], [9.522, 0.203, 22.292], [4.593, 0.178, 20.201], [6.119, 1.948, 19.646], [1.828, 3.654, 19.762], [4.272, 0.203, 22.292], [5.64, 0.206, 23.766], [0.438, 5.457, 21.81], [8.409, 1.953, 22.003], [5.64, 7.206, 23.768], [0.731, 9.01, 19.726], [0.437, 8.956, 21.809], [2.113, 9.121, 18.108], [9.846, 8.944, 18.349], [6.937, 5.451, 23.394], [5.687, 8.955, 21.81], [4.55, 7.091, 19.866], [2.138, 1.822, 18.06], [8.083, 3.701, 23.817], [0.669, 1.849, 19.705], [1.87, 7.273, 19.81], [3.3, 6.837, 16.238], [4.612, 9.086, 18.148], [9.011, 7.384, 16.514], [0.72, 2.432, 16.655], [9.945, 5.557, 18.362], [9.899, 3.492, 16.745], [0.807, 6.025, 15.743], [5.987, 5.459, 16.022], [2.238, 5.473, 16.047], [0.894, 9.792, 14.557], [1.597, 10.06, 13.175], [9.752, 0.998, 11.565], [2.416, 4.541, 12.615], [8.378, 8.263, 14.084], [7.094, 7.184, 20.104], [3.255, 10.307, 13.31], [9.005, 4.703, 10.841], [7.656, 2.004, 18.166], [2.712, 4.66, 14.231], [7.329, 8.751, 18.131], [2.354, 5.533, 18.105], [6.435, 7.148, 15.947], [7.925, 8.35, 15.795], [4.089, 10.364, 11.967]]}, "structure_after_r2SCAN": {"cell_angstrom": [10.5, 10.5, 29.0], "elements": "O Si Si O O Si Si O O Si O O Si O O O O O Si O O O O O O O O O Si O O Si O O O Si Si O O O Si O O O Si O O Si O O Si Si Si O Si O O O O Si O O Si Si Si O Si Si O O O O O O Hf O Hf Hf O O O O Hf Hf O Hf O O O O O O Hf Hf O O Hf Hf O O Hf O O Hf Hf O O O O Hf Hf O O Hf O O Hf O O O O O Hf O O Hf O Hf O Hf O O O O Hf O O O Hf O O O O Hf O O O O V O O O V V O V Be V O O O O O O O O O V Be", "tags": "0111010000010110100011110101010100000000111101111010001110010101110110011122112221212211122212112211221222211112112111221212121112222212112211211111111111111111111111111", "positions_angstrom": [[0.079, 10.281, 7.534], [8.086, 3.288, 11.111], [6.482, 4.998, 12.808], [0.866, 3.669, 9.731], [1.404, 2.57, 7.33], [6.338, 3.276, 8.909], [5.028, 10.358, 6.898], [2.867, 2.865, 5.22], [10.083, 4.404, 7.554], [9.795, 4.608, 5.942], [2.537, 8.238, 8.302], [6.382, 4.872, 9.319], [1.362, 2.436, 5.708], [8.254, 7.724, 11.252], [2.544, 1.293, 9.797], [9.0, 10.304, 5.375], [5.668, 7.523, 9.601], [5.268, 10.115, 8.477], [1.043, 3.939, 8.13], [8.203, 4.44, 5.591], [8.728, 9.293, 9.313], [5.53, 5.734, 11.692], [0.926, 0.658, 11.82], [1.018, 9.437, 9.743], [4.459, 1.349, 6.594], [8.857, 10.294, 11.805], [0.972, 0.906, 5.318], [4.041, 9.256, 10.786], [0.024, 10.211, 5.896], [3.309, 3.483, 11.145], [4.045, 9.175, 6.365], [3.869, 2.049, 10.479], [6.815, 3.069, 7.374], [0.403, 8.743, 5.375], [2.076, 5.134, 7.735], [9.358, 0.05, 8.586], [3.682, 5.298, 7.957], [0.218, 3.483, 5.182], [10.279, 6.094, 5.492], [7.656, 1.917, 5.255], [5.432, 5.992, 10.07], [10.301, 6.615, 12.533], [7.867, 5.782, 12.986], [4.48, 1.202, 11.646], [0.621, 7.326, 6.115], [3.958, 5.528, 9.528], [7.517, 2.581, 9.802], [5.314, 9.137, 9.843], [9.455, 2.447, 11.629], [2.228, 7.192, 5.904], [8.752, 7.064, 12.63], [4.264, 2.882, 6.066], [7.805, 0.562, 6.12], [8.265, 0.832, 7.665], [1.213, 0.452, 10.214], [4.958, 2.546, 9.371], [6.934, 3.56, 12.173], [6.435, 10.212, 6.116], [4.238, 3.925, 7.323], [1.117, 7.164, 11.766], [4.31, 6.599, 7.203], [0.884, 6.973, 10.163], [3.308, 7.849, 6.913], [10.452, 3.732, 11.058], [1.089, 8.024, 8.953], [10.21, 1.015, 9.658], [7.058, 3.302, 5.803], [8.107, 9.286, 10.842], [1.439, 8.628, 12.247], [5.545, 3.432, 5.186], [0.199, 7.421, 7.7], [5.44, 1.551, 17.713], [10.683, 6.82, 19.696], [0.892, 3.981, 12.347], [5.093, 3.33, 21.746], [1.211, 3.332, 23.221], [6.756, 8.549, 19.13], [4.017, 7.087, 17.742], [6.509, 5.084, 21.263], [3.979, 5.079, 21.458], [3.653, -0.172, 23.269], [6.571, 9.711, 10.692], [7.757, 1.579, 22.847], [1.567, 5.086, 19.146], [9.23, 5.08, 21.458], [7.758, 8.578, 22.847], [2.71, -0.125, 19.52], [2.971, 3.289, 16.012], [5.874, 4.781, 14.288], [8.902, 6.828, 23.27], [6.462, 3.332, 23.218], [6.506, 1.582, 21.261], [4.112, 3.209, 17.868], [2.508, 8.577, 22.848], [7.886, -0.22, 19.219], [7.887, 3.411, 19.294], [2.508, 5.078, 22.849], [5.094, 6.83, 21.748], [9.025, 9.793, 15.763], [1.546, 1.334, 14.586], [2.508, 1.579, 22.846], [1.212, -0.168, 23.22], [2.407, 6.163, 12.029], [10.345, 3.33, 21.746], [10.344, 6.831, 21.747], [1.211, 6.834, 23.223], [1.257, 1.583, 21.263], [11.101, 0.939, 17.335], [10.599, -0.079, 19.617], [9.429, 6.863, 18.104], [6.729, 5.1, 19.158], [3.98, 8.578, 21.458], [8.039, 3.937, 15.689], [9.28, 3.558, 17.669], [8.903, -0.172, 23.269], [10.598, 3.186, 19.392], [9.372, -0.227, 17.743], [5.34, 3.439, 19.571], [3.652, 6.826, 23.271], [3.979, 1.581, 21.457], [8.125, 5.288, 17.659], [9.229, 8.58, 21.458], [4.152, -0.162, 18.079], [3.654, 3.329, 23.272], [5.685, 4.668, 17.24], [10.343, -0.17, 21.745], [5.4, -0.195, 19.651], [6.917, 1.606, 19.109], [2.647, 3.275, 19.272], [5.093, -0.17, 21.746], [6.461, -0.166, 23.219], [1.259, 5.084, 21.264], [9.23, 1.581, 21.457], [6.461, 6.833, 23.222], [1.531, 8.641, 19.187], [1.258, 8.583, 21.262], [2.887, 8.752, 17.59], [10.594, 8.581, 17.855], [7.758, 5.078, 22.848], [6.508, 8.583, 21.264], [5.338, 6.746, 19.384], [2.919, 1.457, 17.503], [8.904, 3.328, 23.271], [1.457, 1.506, 19.161], [2.632, 6.883, 19.273], [3.955, 6.522, 15.756], [5.379, 8.7, 17.627], [9.719, 7.152, 15.917], [1.531, 2.037, 16.075], [10.655, 5.193, 17.761], [10.733, 3.074, 16.142], [1.479, 5.658, 15.299], [6.824, 5.057, 15.831], [2.93, 5.142, 15.576], [1.391, 9.257, 14.81], [1.754, 9.952, 13.436], [9.845, 0.881, 11.641], [2.575, 4.488, 12.333], [8.457, 8.153, 13.788], [7.906, 6.866, 19.548], [3.418, 10.018, 13.325], [9.086, 4.57, 10.772], [8.464, 1.653, 17.643], [3.312, 4.372, 13.791], [8.061, 8.398, 17.518], [3.07, 5.137, 17.593], [7.145, 6.718, 15.673], [8.527, 8.165, 15.524], [4.097, 10.264, 11.928]]}, "run_times": ["melt and quench of 2 cells with the learned potential PET-MAD, 64 runs (169 atoms): 3,076 to 5,686 s each on 4 vCPUs (AMD EPYC, Intel Xeon).", "r²SCAN relaxation, 127 runs (169 atoms): 107 to 1,197 s each on 16 vCPUs (AMD EPYC, Intel Xeon).", "HSE06 single point, 4 runs (169 atoms): 589 to 665 s each on 16 vCPUs (AMD EPYC)."]}